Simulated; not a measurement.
{"formula": "NiRuGe", "space_group": "Cm", "property": "electric field gradients and quadrupole couplings", "method": {"name": "r²SCAN", "program": "our DFT code", "known_error": "In our tests on 74 crystals, 83 quadrupole couplings of various elements lay typically 10% from the measured ones, and within 25% four times in five, though small ones can be far off."}, "notes": ["The gradients are for atoms at rest. Vzz is the tensor's principal value of largest size. A coupling is the size of eQVzz/h, for the isotope's tabulated quadrupole moment Q (Stone, IAEA, INDC(NDS)-0833, 2021). A site's number counts its element's sites in the structure's order."], "caution": "Some of these results are doubtful; see the notes after them.", "values": {"sites": {"Ni1": {"Vzz_1e21_V_per_m2": 2.13, "asymmetry": 0.25, "isotope": "61Ni", "quadrupole_coupling_size_MHz": 8.35, "highest_NQR_line_MHz": 4.22}, "Ni2": {"Vzz_1e21_V_per_m2": 2.21, "asymmetry": 0.62, "isotope": "61Ni", "quadrupole_coupling_size_MHz": 8.66, "highest_NQR_line_MHz": 4.59}, "Ru1": {"Vzz_1e21_V_per_m2": 3.39, "asymmetry": 0.21, "isotope": "101Ru", "quadrupole_coupling_size_MHz": 37.7, "highest_NQR_line_MHz": 11.2}, "Ru2": {"Vzz_1e21_V_per_m2": 4.65, "asymmetry": 0.76, "isotope": "101Ru", "quadrupole_coupling_size_MHz": 51.7, "highest_NQR_line_MHz": 14.2}, "Ge1": {"Vzz_1e21_V_per_m2": 2.7, "asymmetry": 0.46, "Vzz_axis": "along b", "isotope": "73Ge", "quadrupole_coupling_size_MHz": 12.8, "highest_NQR_line_MHz": 2.1}, "Ge2": {"Vzz_1e21_V_per_m2": 12.8, "asymmetry": 0.33, "Vzz_axis": "at 43° to its shortest bond (to Ni)", "isotope": "73Ge", "quadrupole_coupling_size_MHz": 60.5, "highest_NQR_line_MHz": 10.0}}}, "structure": {"cell": {"a": 7.813, "b": 3.848, "c": 5.159, "beta": 99.07}, "sites": [["Ni", "2a", 0, 0, 0], ["Ni", "2a", 0.3192, 0, 0.1571], ["Ru", "2a", 0.3625, 0, 0.6746], ["Ru", "2a", 0.6434, 0, 0.3679], ["Ge", "2a", 0.6801, 0, 0.8831], ["Ge", "2a", 0.9717, 0, 0.4552]], "relaxed_in": "r²SCAN", "starting_structure": "a calculated one from the Alexandria database"}, "ground_state": {"method": "r²SCAN", "program": "our DFT code", "energy_above_hull_meV_per_atom": 88, "magnetic_order": "none"}, "notes_on_the_results": {"notes": ["By Löwdin's projections, Ge1's p orbital along the axis of Vzz holds 0.99 electrons, and the two across it 0.99 each on average; Ge2's p orbital along the axis of Vzz holds 0.87 electrons, and the two across it 0.99 each on average. These counts move charge from anions to cations, so they compare only between sites with like neighbours, and to about 0.03 electron. In our tests an imbalance of under 0.2 electron followed the gradient poorly.", "The gradient at Ni1 and Ni2 is less sure than the known error says. In our repeats of gradients over 0.3 × 10²¹ V/m² that passed our other checks, our DFT code's and VASP's sizes differed by over a quarter at 17 of 48 sites of Ni and 12 of 44 of Ir, against 4% of all others.", "At Ni1, Ni2, Ru1 and Ru2, a coarser mesh of k-points may change the gradient by up to a quarter, or by 0.04 × 10²¹ V/m² where it is small."]}, "run_times": {"this_property": ["Our DFT code, r²SCAN single point with electric field gradients, 2 runs (6 atoms): 52 s (2,688 k-points) and 95 s (5,184 k-points) on 16 vCPUs (Intel Xeon).", "Our DFT code, r²SCAN single point (6 atoms, 1,280 k-points): 1.9 min on 4 vCPUs (Intel Xeon).", "Together these used 47 vCPU-minutes."]}}